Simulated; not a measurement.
{"material": "5 layers of BN, stacked as Ab Ca Ac Ca Ac", "series": ["5 layers of BN: the stacking changes"], "method": "Plane-wave PAW DFT in VASP, with static nuclei and a dipole correction, for a free-standing stack. It's relaxed in r²SCAN+rVV10 at 550 eV and 15×15 k-points, and again in each of rev-vdW-DF2, optB86b-vdW and LDA, on that method's own lattice. The lattice is the lone layer's. HSE06-D3(BJ) gives single points on the r²SCAN+rVV10 structures, at 450 eV and 12×12 k-points. Levels are generalised Kohn–Sham ones, on the mesh and the lines of symmetry, or for HSE06 on its mesh and at the main method's edges and valleys. Spin–orbit coupling is left out unless it's named, and starts with spin were tried in r²SCAN+rVV10. Each layer's type of structure is assumed, and it may never have been made in that form. The stacking is chosen, and keeps its threefold symmetry. It needn't be the lowest. The FFT grids are set by hand, so that compared runs share them, and VASP warns wherever one is under its accurate size.", "definitions": "A stacking's letters are its planes' sites from the bottom, with capitals for the anions and a space between layers. Two layers are parallel if the sites run the same way from the first plane of each to its second. The binding energy is against the layers alone on the same lattice, per area of one interface, and a spacing is between the facing planes of atoms. The potential's step is the electrostatic potential in the vacuum above less that below, and so is positive where the dipole points up. An electron's vacuum level is that much higher below than above. The polarisation is the dipole per area, which is ε₀ times the step. The moved electrons are those that cross the middle of a gap as the layers are put together.", "known_errors": ["Against measurements, r²SCAN+rVV10's mean absolute error, as a share of their mean, is 16% for the steps of BN's and four dichalcogenides' parallel stacks of 2 to 6 layers (chiefly Wang et al., arXiv:2108.07659, and Cao et al., arXiv:2407.20303; 14 values, mostly too low; 18% in changes between like cases, with 13 of 16 the right way; mark met); 0.3% for hexagonal layers' lattice constants, against their bulk crystals' (11 values, mostly too high; 2.2% in changes between like cases, with 53 of 53 the right way; mark met); 1.6% for the distances between layers' middles, against their bulk crystals' (13 values, mostly too high; 3.4% in changes between like cases, with 67 of 67 the right way; mark met). The marks are our own, and were set beforehand.", "r²SCAN+rVV10's steps are 10% off measured ones in bilayers and 20% in thicker stacks, for BN and dichalcogenides. It puts MoS₂'s above those of WS₂, MoSe₂ and WSe₂, where the one study of all four puts it lowest.", "The LDA has no long-range dispersion. Its binding energies in an early sample of bilayers differ from r²SCAN+rVV10's by 34% (144 cases, mostly below, and 50% at worst).", "Band edges and gaps weren't checked against measurements. These methods' gaps, HSE06's included, are usually under a free layer's quasiparticle gap."], "layers": [{"layer": "BN", "structure": "a flat honeycomb", "r²SCAN+rVV10": {"own_lattice_constant_A": 2.498, "strain_percent": 0.0, "size_of_its_own_step_V": 0.0}}], "each_layer_against_the_one_below": ["parallel", "antiparallel", "antiparallel", "antiparallel"], "lattice_constant_A": {"r²SCAN+rVV10": 2.498, "rev-vdW-DF2": 2.509, "optB86b-vdW": 2.51, "LDA": 2.489}, "binding_energy_meV_per_A2": {"r²SCAN+rVV10": 21.41, "LDA": 10.12}, "spacings_from_the_bottom_A": {"r²SCAN+rVV10": [3.275, 3.269, 3.269, 3.285], "rev-vdW-DF2": [3.268, 3.271, 3.271, 3.284], "optB86b-vdW": [3.255, 3.259, 3.259, 3.27], "LDA": [3.224, 3.248, 3.247, 3.247]}, "potential's_step_mV": {"r²SCAN+rVV10": -120.8, "rev-vdW-DF2": -138.3, "optB86b-vdW": -143.3, "LDA": -151.0, "HSE06-D3(BJ)": -114.5}, "methods_agree_on_its_sign": "yes", "polarisation_pC_per_m": {"r²SCAN+rVV10": -1.07, "rev-vdW-DF2": -1.225, "optB86b-vdW": -1.269, "LDA": -1.337, "HSE06-D3(BJ)": -1.014}, "rise_of_the_mean_potential_at_the_atoms_from_each_layer_to_the_next_mV": {"r²SCAN+rVV10": [-91.0, 1.1, -2.0, -26.4], "rev-vdW-DF2": [-105.1, -0.7, -1.5, -28.7], "rev-vdW-DF2 with spin–orbit coupling": [-105.1, -0.7, -1.5, -28.7], "optB86b-vdW": [-114.5, -1.0, -1.1, -23.9], "LDA": [-128.7, -2.4, -0.2, -17.1], "HSE06": [-89.0, -0.6, -0.7, -22.2]}, "electrons_moved_up_across_each_gap_1e12_per_cm2": {"r²SCAN+rVV10": [2.96, -0.03, 0.01, 0.17]}, "gap_eV": {"r²SCAN+rVV10": 4.867, "rev-vdW-DF2": 4.233, "rev-vdW-DF2 with spin–orbit coupling": 4.233, "optB86b-vdW": 4.249, "LDA": 4.099, "HSE06": 5.595}, "valence_and_conduction_edges_against_the_vacuum_above_eV": {"r²SCAN+rVV10": [-6.087, -1.219], "rev-vdW-DF2": [-6.032, -1.799], "rev-vdW-DF2 with spin–orbit coupling": [-6.032, -1.799], "optB86b-vdW": [-6.0, -1.751], "LDA": [-6.122, -2.024], "HSE06": [-6.618, -1.023]}, "their_places": {"r²SCAN+rVV10": ["0.93 of the way from Γ to K, with 1%, 11%, 27%, 37% and 24% on the layers from the bottom", "M, with 6%, 22%, 37%, 28% and 7% on the layers from the bottom"], "rev-vdW-DF2 with spin–orbit coupling": ["0.93 of the way from Γ to K, with 0%, 10%, 26%, 38% and 26% on the layers from the bottom", "M, with 6%, 21%, 37%, 28% and 7% on the layers from the bottom"], "HSE06": ["0.93 of the way from Γ to K, with 1%, 12%, 28%, 36% and 24% on the layers from the bottom", "M, with 6%, 22%, 37%, 28% and 8% on the layers from the bottom"]}, "r²SCAN+rVV10_structure": {"cell_A": [[2.1632, -1.2489, 0.0], [2.1632, 1.2489, 0.0], [0.0, 0.0, 27.0]], "fractional_positions": {"N": "0.0000 0.0000 0.2575; 0.6667 0.6667 0.3788; 0.0000 0.0000 0.4999; 0.6667 0.6667 0.6210; 0.0000 0.0000 0.7427", "B": "0.3333 0.3333 0.2576; 0.0000 0.0000 0.3789; 0.6667 0.6667 0.4999; 0.0000 0.0000 0.6210; 0.6667 0.6667 0.7426"}}, "run_times": ["r²SCAN+rVV10 relaxation in VASP, 3 runs (2 atoms): 38 to 86 s each on 8 vCPUs (AMD EPYC).", "r²SCAN+rVV10 relaxation in VASP (10 atoms): 774 s on 16 vCPUs (AMD EPYC).", "r²SCAN+rVV10 single point and bands in VASP (10 atoms): 162 s on 32 vCPUs (AMD EPYC).", "rev-vdW-DF2 relaxation in VASP, 3 runs (2 to 10 atoms): 40 to 353 s each on 8 vCPUs (AMD EPYC).", "rev-vdW-DF2 single point and bands in VASP (10 atoms): 105 s on 16 vCPUs (AMD EPYC).", "rev-vdW-DF2 single point and bands with spin–orbit coupling in VASP (10 atoms): 282 s on 32 vCPUs (AMD EPYC).", "optB86b-vdW relaxation in VASP, 3 runs (2 to 10 atoms): 53 to 387 s each on 8 vCPUs (AMD EPYC).", "optB86b-vdW single point and bands in VASP (10 atoms): 110 s on 16 vCPUs (AMD EPYC).", "LDA relaxation in VASP, 3 runs (2 to 10 atoms): 17 to 306 s each on 8 vCPUs (AMD EPYC).", "LDA single point and bands in VASP (10 atoms): 88 s on 16 vCPUs (AMD EPYC).", "r²SCAN+rVV10 single points with spin in VASP (10 atoms): 427 s on 16 vCPUs (AMD EPYC).", "r²SCAN+rVV10 single points of the layers, together and alone, in VASP (10 atoms): 480 s on 16 vCPUs (AMD EPYC).", "HSE06-D3(BJ) single point in VASP (10 atoms): 565 s on 32 vCPUs (AMD EPYC)."]}